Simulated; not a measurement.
{"formula": "Ba3MnRu2O9", "space_group": "P-3m1", "property": "band gap", "method": {"name": "HSE06, without phonons or spin–orbit coupling", "program": "dft", "known_error": "In our tests on 44 magnetic insulators of 3d metals, HSE06 missed the measured gap, mostly an edge of absorption, by 0.7 eV on average, and was usually too wide."}, "notes": ["Whether the gap is direct is judged in the zone of the magnetic cell, which is twice as large as the crystal's primitive cell and folds its bands.", "An atomic sphere holds only a third to three quarters of a 4d or 5d ion's spin.", "The remaining notes are on the crystal's structure and ground state.", "r²SCAN+U can choose the wrong magnetic order, or give one to a crystal that really has none."], "caution": "Some of these results are doubtful; see the notes after them.", "values": {"band_gap_eV": 1.94, "gap_type": "direct", "least_direct_gap_eV": 1.94, "sizes_of_the_largest_moments_within_atomic_spheres_μB": {"Mn": 4.14, "Ru": 1.47, "O": 0.15}}, "structure": {"cell": {"a": 5.725, "c": 7.025}, "sites": [["Ba", "1a", 0, 0, 0], ["Ba", "2d", "1/3", "2/3", 0.3335], ["Mn", "1b", 0, 0, 0.5], ["Ru", "2d", "1/3", "2/3", 0.8316], ["O", "3e", 0.5, 0, 0], ["O", "6i", 0.1744, 0.8256, 0.6782]], "relaxed_in": "r²SCAN+U (U = 1.7 eV on Mn)", "starting_structure": "a calculated one from the Alexandria database"}, "ground_state": {"method": "r²SCAN+U", "program": "dft", "energy_above_hull_meV_per_atom": 0, "band_gap_eV": 1.14, "magnetic_order": "antiferromagnetic"}, "notes_on_the_results": {"notes": ["HSE06 can hold up moments and open a false gap in a compound of a 4d or 5d metal that is really a metal, as many ruthenates and molybdates are.", "The remaining notes are on the crystal's structure and ground state.", "The ground state leaves out spin–orbit coupling, which is strong on Ru, and can change or remove the moments, and with them the order and any gap."]}, "run_times": {"this_property": ["HSE06 single point with band energies (30 atoms, 36 k-points, bands at 3 k-points, spin-polarised): 79 s on 16 vCPUs (AMD EPYC)."]}}